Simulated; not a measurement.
{"material": "amorphous Hf₄₄Ta₂₉Al₂₂Sc₅ oxide", "family": "amorphous high-κ oxides", "design": {"base": "Hf", "second": "Ta", "second_percent": 29, "third": "Al", "third_percent": 22, "fourth": "Sc", "fourth_percent": 5, "nitrogen": 0}, "nominal_atomic_percent": {"Al": 7.31, "Hf": 14.62, "O": 66.78, "Sc": 1.66, "Ta": 9.63}, "method": "One cell of this glass, which learned potentials quenched from the melt and DFT then relaxed. One cell's values scatter about the glass's. Springs kept the hot anions from pairing. So fast a quench leaves more disorder than a real glass has, and the composition may really crystallise or unmix. VASP then calculated the cells in r²SCAN+rVV10 at one k-point, without spin. A cell counts as relaxed if no force is over 0.15 eV/Å. A learned potential proposes how the ions follow a strain or a field, and directions in which it slides are pinned. That can leave one cell's modulus a fifth too high. The moduli are Voigt's averages, an upper bound. Neighbours are counted within 1.32 times the cation's usual distance to its three nearest anions, and their means are over the cations. The mean bond length averages each kind of bond's median. The formation energy is from the elements' crystals and molecules, whose runs had their own cutoff and k-meshes, with no correction. The electrons' responses are plain r²SCAN's. The spectrum is of independent electrons on a finer mesh, with the empty bands raised by HSE06's shift. Tauc's line is fitted where α is 30,000 to 200,000 per cm, and no gap is given where it ends well below the cells' lowest transitions. The index is at 633 nm, from ε∞ in a finite field, with that spectrum's dispersion.", "check_against_measurements": {"summary": "Against measurements on dense films and bulk glasses of oxides and oxynitrides, this method's mean error, and its root-mean-square error in a change, were: density 1% low and 5% (45 cases); Young's modulus 18% low and 21% (29 cases); index 1% high and 3% (34 cases); dielectric constant κ 3% low and 37% (76 cases); Tauc gap 13% low and 23% (31 cases, and 1 with no value). Over amorphous materials of all sorts, they were 1% high and 2% for 50 bond lengths, and 1% high and 13% for 53 coordination numbers. No formation energy or thermal conductivity was compared.", "properties": {"density": {"bar": "met", "least_change_taken_as_resolved": "12%"}, "Young's modulus": {"bar": "missed, with an error in a change of 21% (23% among films), against a bar of 11% and 64% for predicting no change", "least_change_taken_as_resolved": "26%"}, "refractive index": {"bar": "missed, with an error in a change of 4.1% among films, against a bar of 3.5% and 19% for predicting no change", "least_change_taken_as_resolved": "7%"}, "dielectric constant κ": {"bar": "missed, with an error in a change of 37% (45% among films), against a bar of 15% and 90% for predicting no change", "least_change_taken_as_resolved": "57%"}, "Tauc gap": {"bar": "missed, with an error in a change of 23%, against a bar of 9% and 39% for predicting no change", "least_change_taken_as_resolved": "26%"}, "mean bond length": {"bar": "missed, with an error in a change of 2.7% among films, against a bar of 2% and 22% for predicting no change", "least_change_taken_as_resolved": "4%"}, "mean coordination number": {"bar": "missed, with an error in a change of 13% (15% among films), against a bar of 10% and 69% for predicting no change", "least_change_taken_as_resolved": "17%"}}}, "atoms_in_the_cell": {"Al": 7, "Hf": 15, "O": 67, "Sc": 1, "Ta": 10}, "density_g_per_cm3": 8.15, "youngs_modulus_gpa": 142.877, "mean_coordination": 5.939, "mean_bond_length_angstrom": 2.016, "formation_energy_ev_per_atom": -3.41, "static_dielectric_constant": 18.763, "refractive_index": 2.084, "tauc_gap_ev": 4.833, "bulk_modulus_gpa": 117.905, "shear_modulus_gpa": 55.036, "electronic_dielectric_constant": 4.203, "hse06_gap_between_levels_at_gamma_ev": 4.906, "failures": [], "structure_from_the_learned_potential": {"cubic_cell_side_angstrom": 10.603, "positions_angstrom": {"Al": [[0.622, 0.495, 8.793], [7.836, 0.675, 3.675], [2.976, 4.437, 9.347], [9.229, 4.344, 6.728], [5.047, 7.199, 9.738], [9.312, 5.938, 4.327], [1.348, 6.104, 3.017]], "Hf": [[8.159, 8.549, 4.307], [4.472, 5.07, 1.294], [5.543, 0.287, 6.189], [9.386, 0.179, 1.143], [9.874, 0.993, 6.092], [10.293, 8.431, 6.942], [0.892, 2.721, 0.427], [4.952, 3.423, 7.099], [7.359, 9.397, 8.577], [10.136, 2.963, 3.493], [5.477, 7.158, 6.516], [10.557, 5.342, 9.609], [6.042, 10.281, 0.751], [8.185, 1.859, 8.7], [6.345, 4.312, 4.339]], "O": [[0.925, 9.325, 8.603], [4.532, 5.369, 9.854], [1.186, 3.702, 9.229], [6.674, 3.43, 8.161], [6.185, 6.623, 8.388], [4.824, 3.572, 2.907], [1.348, 2.832, 2.524], [5.531, 5.965, 3.111], [9.465, 0.239, 8.005], [10.189, 1.367, 10.047], [4.095, 2.919, 8.926], [4.691, 7.089, 0.967], [9.668, 7.331, 5.32], [0.699, 10.553, 1.522], [3.912, 1.598, 6.707], [3.336, 1.735, 4.309], [8.742, 8.158, 8.109], [2.659, 4.264, 4.968], [7.002, 7.312, 5.297], [2.291, 10.16, 3.881], [6.364, 4.487, 0.787], [2.304, 8.778, 0.448], [10.576, 4.963, 3.565], [7.729, 3.652, 2.937], [3.692, 9.925, 5.971], [0.979, 6.861, 7.565], [8.822, 8.909, 0.697], [6.833, 0.747, 7.667], [2.946, 8.017, 2.94], [5.94, 9.099, 7.145], [9.525, 2.185, 1.771], [3.16, 4.691, 7.5], [4.731, 8.21, 4.623], [5.648, 1.941, 0.623], [2.743, 5.203, 2.481], [1.616, 6.737, 4.687], [6.264, 8.625, 10.105], [6.724, 10.39, 4.665], [8.75, 1.848, 4.573], [3.683, 7.91, 8.882], [4.513, 9.652, 1.902], [5.939, 2.643, 5.426], [9.033, 10.093, 3.102], [8.603, 6.904, 2.997], [8.198, 3.17, 10.254], [2.02, 5.951, 9.794], [0.683, 1.707, 4.784], [10.597, 4.443, 0.748], [0.041, 7.301, 10.177], [7.719, 0.305, 10.116], [0.304, 4.658, 6.288], [3.065, 3.515, 0.491], [2.057, 1.166, 9.718], [5.444, 5.124, 6.0], [3.368, 7.104, 6.309], [4.718, 0.08, 9.858], [3.118, 1.078, 1.492], [6.721, 8.695, 2.546], [1.307, 9.37, 5.887], [0.449, 7.245, 2.109], [9.141, 9.752, 5.716], [8.332, 4.743, 5.227], [7.292, 0.951, 2.028], [9.168, 2.625, 7.093], [8.536, 5.969, 0.096], [8.988, 5.07, 8.282], [1.146, 1.099, 7.146]], "Sc": [[7.186, 5.046, 9.366]], "Ta": [[3.805, 1.639, 10.291], [5.089, 7.833, 2.759], [2.991, 3.326, 3.413], [2.467, 9.963, 1.964], [9.419, 7.237, 1.16], [1.915, 7.881, 9.482], [1.94, 5.59, 6.348], [2.749, 8.395, 4.878], [2.396, 0.742, 5.68], [7.251, 2.886, 1.24]]}}, "structure_relaxed_by_dft": {"cubic_cell_side_angstrom": 10.568, "positions_angstrom": {"Al": [[0.61, 0.485, 8.786], [7.782, 0.662, 3.665], [2.982, 4.427, 9.319], [9.201, 4.303, 6.704], [5.066, 7.199, 9.69], [9.249, 5.903, 4.295], [1.336, 6.083, 2.993]], "Hf": [[8.138, 8.513, 4.281], [4.46, 5.073, 1.277], [5.509, 0.278, 6.166], [9.345, 0.196, 1.139], [9.813, 0.952, 6.083], [10.27, 8.351, 6.92], [0.862, 2.73, 0.432], [4.928, 3.404, 7.092], [7.404, 9.387, 8.517], [10.072, 2.958, 3.507], [5.453, 7.137, 6.492], [10.548, 5.348, 9.537], [6.043, 10.229, 0.746], [8.132, 1.875, 8.689], [6.297, 4.29, 4.33]], "O": [[0.922, 9.288, 8.57], [4.559, 5.353, 9.806], [1.2, 3.703, 9.192], [6.647, 3.417, 8.151], [6.179, 6.597, 8.339], [4.848, 3.53, 2.866], [1.304, 2.827, 2.516], [5.492, 5.94, 3.102], [9.387, 0.185, 8.002], [10.123, 1.392, 9.989], [4.07, 2.914, 8.921], [4.69, 7.092, 0.945], [9.627, 7.286, 5.284], [0.708, 0.011, 1.496], [3.874, 1.586, 6.722], [3.32, 1.725, 4.316], [8.732, 8.065, 8.087], [2.672, 4.231, 4.915], [6.952, 7.257, 5.225], [2.277, 10.132, 3.869], [6.365, 4.515, 0.804], [2.331, 8.775, 0.436], [10.528, 4.952, 3.535], [7.734, 3.658, 2.955], [3.658, 9.881, 5.971], [0.977, 6.781, 7.567], [8.807, 8.894, 0.67], [6.798, 0.759, 7.631], [2.939, 7.998, 2.912], [5.958, 9.063, 7.108], [9.483, 2.202, 1.764], [3.169, 4.669, 7.479], [4.706, 8.199, 4.611], [5.645, 1.945, 0.598], [2.746, 5.188, 2.489], [1.599, 6.718, 4.664], [6.279, 8.608, 10.038], [6.686, 10.325, 4.646], [8.701, 1.817, 4.567], [3.708, 7.899, 8.817], [4.505, 9.651, 1.926], [5.893, 2.606, 5.406], [9.004, 10.067, 3.097], [8.559, 6.861, 2.958], [8.185, 3.187, 10.235], [2.062, 5.94, 9.796], [0.662, 1.693, 4.783], [0.007, 4.481, 0.741], [0.08, 7.285, 10.162], [7.693, 0.321, 10.089], [0.303, 4.61, 6.243], [3.059, 3.521, 0.528], [2.021, 1.164, 9.742], [5.42, 5.094, 5.987], [3.348, 7.061, 6.279], [4.663, 0.052, 9.867], [3.129, 1.143, 1.565], [6.705, 8.68, 2.487], [1.267, 9.35, 5.866], [0.451, 7.272, 2.132], [9.057, 9.681, 5.734], [8.297, 4.705, 5.217], [7.268, 0.957, 2.023], [9.134, 2.591, 7.077], [8.52, 5.963, 0.061], [8.96, 5.035, 8.248], [1.105, 1.102, 7.153]], "Sc": [[7.159, 5.041, 9.35]], "Ta": [[3.793, 1.635, 10.293], [5.074, 7.815, 2.746], [2.998, 3.269, 3.332], [2.468, 9.952, 1.96], [9.4, 7.215, 1.145], [1.944, 7.86, 9.435], [1.954, 5.523, 6.281], [2.732, 8.366, 4.853], [2.359, 0.746, 5.693], [7.235, 2.901, 1.253]]}}, "run_times": ["melt and quench on the learned potential PET-MAD-S 1.6 (with VASP's single points, to correct its pressure), 6 runs (96 to 102 atoms): 6,196 to 7,152 s each on 4 vCPUs (AMD EPYC).", "r²SCAN+rVV10 relaxation in VASP, 6 runs (96 to 102 atoms): 322 to 759 s each on 16 vCPUs (AMD EPYC, Intel Xeon).", "r²SCAN response to a field in VASP, 4 runs (96 to 102 atoms): 909 to 2,084 s each on 16 vCPUs (AMD EPYC, Intel Xeon).", "r²SCAN+rVV10 force constants in VASP, 4 runs (96 to 102 atoms): 874 to 1,953 s each on 16 vCPUs (AMD EPYC, Intel Xeon).", "r²SCAN+rVV10 elastic constants in VASP, 6 runs (96 to 102 atoms): 818 to 1,471 s each on 16 vCPUs (AMD EPYC, Intel Xeon).", "HSE06 levels in VASP, 4 runs (96 to 102 atoms): 214 to 593 s each on 16 vCPUs (AMD EPYC, Intel Xeon).", "r²SCAN optical spectrum in VASP, 4 runs (96 to 102 atoms): 510 to 777 s each on 16 vCPUs (AMD EPYC, Intel Xeon)."]}